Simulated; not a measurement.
{"fragment": "IrF4", "formula": "IrF4", "face": "IrSi(011)", "about": "Part of a network of reactions for the thermal atomic layer deposition of IrSi on itself. The slab was cut from the crystal at rev-vdW-DF2's lattice (a = 5.556, b = 3.295, c = 6.265 Å), and is 7.4 Å thick, with its lowest 50% of atoms held and Si outermost. In rev-vdW-DF2 it had the lowest surface energy, by only 1 to 3%, of 38 endings of 9 low-index faces that aren't polar, each in its smallest cell, at chemical potentials midway between those of the film's equilibria with its two neighbouring solids. In rev-vdW-DF2's tests of this slab with Cl, CO and an adatom, a finer k-mesh than the energies' moved an energy of adsorption by up to 0.03 eV (1.6%), and more held layers by 0.07 eV (4.1%), where the percentages are of those energies' mean size.", "method": "Plane-wave PAW DFT. rev-vdW-DF2 made the structures and vibrations, from starts that learned potentials proposed, and r²SCAN+rVV10, optB88-vdW and RPBE are single points on those structures. optB88-vdW is close kin to rev-vdW-DF2, so their agreement shows little, and RPBE has no dispersion, so it binds large fragments too weakly. A star marks what is adsorbed. Each fragment is alone in its cell on a clean face, where a film that grows is crowded and rough. Energies are electronic, with no zero-point energy unless they say so. The slab is Ir48Si48, with its lowest 48 atoms held, in a cell of 1.57 nm² by 22.5 Å, with a dipole correction. Its k-mesh is 2×2 shifted for structures and 2×2 shifted for energies, which are extrapolated from a Gaussian smearing of 0.2 eV. Each energy had a search for lower electronic states. rev-vdW-DF2's also tested for a magnet, and the other methods have spin only where it found one. Free molecules and solids were relaxed in rev-vdW-DF2 too, in cells and meshes of their own, and each method has one cutoff for them and the slab. Atoms count as bonded within 1.22 times the sum of their covalent radii plus 0.1 Å, and hollows of different stacking aren't told apart. Wavenumbers are with the slab held still, so by the reduced mass the stretch of a bond to one of its atoms is too low, by up to about half where that atom is much the lighter.", "search": "The learned potential PET-MAD relaxed 112 starts, which were made by docking it at random sites. It then tried 96 changes to the lowest. Another learned potential relaxed 144 more starts. DFT relaxed 4 of the proposed structures.", "known_errors": ["Against 9 binding energies of H, O and small molecules on Ru, Rh and Ir, derived from measurements, the mean absolute error was 0.33 eV (29% of the mean size) in rev-vdW-DF2, 0.49 (43%) in r²SCAN+rVV10, 0.33 (29%) in optB88-vdW and 0.29 (25%) in RPBE. In rev-vdW-DF2, all of them were too strong. RPBE's error is mostly that of NH₃ and two alkanes, which it binds too weakly or not at all. In rev-vdW-DF2, 7 differences between them of over 0.2 eV (0.61 on average) were 25% off, and 100% had the right sign. So rev-vdW-DF2 missed our pass mark (0.2 eV and 25%, with differences under 50% off and 85% right in sign). Trends between faces are barely tested. No measured case had a halogen, a precursor or a large ligand, or was on Mo or a compound.", "In all 26 whole reactions that were checked against tabulated enthalpies (of metal halides, carbonyls and RuO₄), all four methods put the way from the gaseous precursor to the film too far uphill, by a mean 1.6 to 1.9 eV a molecule (47% to 57% of the mean size). Their spread doesn't show this error, and how it's shared among the steps is unknown.", "A random 75 early fragments were searched again, about three times as hard and from another seed. In rev-vdW-DF2 that found a state over 0.1 eV lower (3% of a mean formation energy) in 6 of them, by at most 0.8 eV. The larger ones among them had had about 50 to 65 starts on PET-MAD, where later ones have 112."], "first_starts_that_became_something_else_on_PET-MAD": {"IrF3* + F*": 20, "IrF* + 3 F*": 13, "IrF2* + 2 F*": 12}, "adsorption_energy_eV": {"reaction": "IrF4(g) → IrF4*", "unpaired_electrons_in_the_gas": 3, "rev-vdW-DF2": -4.53, "r²SCAN+rVV10": -4.97, "optB88-vdW": -4.65, "RPBE": -3.2, "range": "1.77 eV, 41% of their mean size (0.44 eV without RPBE)", "signs": "agree"}, "formation_energy_eV": {"reaction": "Ir(solid) + 4 HF(g) → IrF4* + 2 H2(g)", "rev-vdW-DF2": 0.26, "r²SCAN+rVV10": -0.34, "optB88-vdW": -0.2, "RPBE": 1.16, "range": "1.50 eV, 306% of their mean size (0.60 eV without RPBE)", "signs": "differ"}, "desorption": {"about": "Whole, by detailed balance with an ideal gas, assuming that every collision sticks with no barrier, on 15 sites a nm². It may react sooner. The adsorbate's atoms vibrate harmonically on a rigid slab, with imaginary modes and those under 50 cm⁻¹ raised to that, which understates the entropy of what is loosely bound.", "°C": [200, 300, 400], "rev-vdW-DF2_zero_point_change_on_adsorbing_eV": 0.01, "free_energy_of_adsorption_at_10_Pa_eV": {"rev-vdW-DF2": [-3.17, -2.9, -2.63], "r²SCAN+rVV10": [-3.61, -3.34, -3.07], "optB88-vdW": [-3.29, -3.02, -2.75], "RPBE": [-1.84, -1.57, -1.3]}, "log10_rate_constant_per_s": {"rev-vdW-DF2": [-30.1, -21.8, -16.1], "r²SCAN+rVV10": [-34.7, -25.7, -19.4], "optB88-vdW": [-31.3, -22.9, -17.0], "RPBE": [-15.9, -10.2, -6.1], "range": [18.8, 15.5, 13.3], "range_without_RPBE": [4.6, 3.9, 3.3]}}, "in_rev-vdW-DF2": {"bonded": "Ir to 1 Ir and 1 Si; F to 1 Si (×2)", "bonds_to_the_slab_Å": {"Ir1–Ir(s)": [2.62], "Ir1–Si(s)": [2.98], "F3–Si(s)": [1.71], "F5–Si(s)": [1.72]}, "own_bonds_Å": {"Ir1–F2": 1.95, "Ir1–F3": 2.17, "Ir1–F4": 1.93, "Ir1–F5": 2.18}, "bader_charge_e": -1.75, "bader_charges_e": {"Ir1": 1.05, "F2": -0.6, "F3": -0.8, "F4": -0.6, "F5": -0.8}, "work_function_eV": {"clean": 4.95, "with_it": 5.31}, "d_band_centre_of_the_bonded_atoms_when_clean_eV": -2.08, "largest_move_of_a_slab_atom_Å": 0.12, "wavenumbers_cm-1": "44 58 103 109 149 155 178 206 214 303 327 479 486 538 558", "structure_Å": "Ir1 0.00 0.00 1.75; F2 -1.95 -0.03 1.77; F3 -0.11 -2.17 1.77; F4 0.03 1.93 1.84; F5 2.18 0.06 1.79; Ir(s) 0.21 -0.28 -0.85; Si(s) 2.49 0.06 0.10; Si(s) -0.03 -2.53 0.10"}, "doubts": ["Some of these results are doubtful; see the notes after them."], "notes_on_the_results": {"doubts": ["In DFT 2 of its 4 starts didn't stay whole, and the lowest of those became IrF* + 3 F*, so this minimum may be a high and short-lived one, whose energy is no guide to how strongly the face binds it."]}, "run_times": ["a search for a fragment's poses with the learned potential PET-MAD (101 atoms): 583 s on 16 vCPUs (Intel Xeon).", "relaxations with a learned potential, and not DFT (101 atoms): 32 s on one shared H100.", "rev-vdW-DF2 relaxation of a slab, 5 runs (96 to 101 atoms): 55 to 408 s each on 16 vCPUs (AMD EPYC, Intel Xeon).", "rev-vdW-DF2 single point on a slab, with a search for lower electronic states, 3 runs (96 to 101 atoms): 24 to 918 s each on 16 vCPUs (AMD EPYC).", "r²SCAN+rVV10 single point on a slab, with a search for lower electronic states, 2 runs (96 to 101 atoms): 126 to 151 s each on 16 vCPUs (AMD EPYC).", "optB88-vdW single point on a slab, with a search for lower electronic states, 2 runs (96 to 101 atoms): 24 to 114 s each on 16 vCPUs (AMD EPYC, Intel Xeon).", "RPBE single point on a slab, with a search for lower electronic states, 2 runs (96 to 101 atoms): 22 to 24 s each on 16 vCPUs (AMD EPYC).", "rev-vdW-DF2 force constants of an adsorbate by finite differences in the DFT code (101 atoms): 1,733 s on 16 vCPUs (Intel Xeon)."]}